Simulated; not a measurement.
{"formula": "BaPtSeO6", "space_group": "P312", "property": "Bader charges", "method": {"name": "r²SCAN, with Bader's analysis of the density", "program": "our DFT code", "known_error": "In our tests on over 100 crystals, our DFT code's and VASP's mean charges of an element differed by 0.01 e in the median, and by about 0.3 e at most, in perchlorates, where our DFT code's match a calculation with all the electrons."}, "notes": ["A Bader charge is not an oxidation state: in a salt it's usually smaller, and in an alloy it also counts how the atoms share the space.", "Our own script averages the atoms' charges, and gives any maximum of the density on a bond between two like atoms of a non-metal or metalloid to those atoms.", "The values leave out spin–orbit coupling.", "The remaining notes are on the crystal's structure and ground state.", "In our tests on compounds of Rh, Ir, Pd, Pt or Au with oxygen or a halogen, the gap in r²SCAN was typically 30 to 50% narrower than HSE06's, which may itself be too wide.", "With spin–orbit coupling a gap in r²SCAN is usually too narrow, so it needn't be nearer the real one than the gap without."], "structure": {"cell": {"a": 5.087, "c": 5.807}, "sites": [["Ba", "1a", 0, 0, 0], ["Pt", "1d", "1/3", "2/3", 0.5], ["Se", "1f", "2/3", "1/3", 0.5], ["O", "6l", 0.3854, 0.027, 0.679]], "relaxed_in": "r²SCAN", "starting_structure": "a calculated one from the Alexandria database"}, "values": {"mean_charges_e": {"Ba": 1.72, "Pt": 1.65, "Se": 2.79, "O": -1.03}, "mean_basin_volumes_Å3": {"Ba": 25.9, "Pt": 13.0, "Se": 6.6, "O": 14.0}}, "ground_state": {"method": "r²SCAN", "program": "our DFT code", "energy_above_hull_meV_per_atom": 122, "magnetic_order": "none"}, "run_times": {"this_property": ["Our DFT code, r²SCAN single point with Bader charges (9 atoms, 448 k-points): 17 s on 4 vCPUs (AMD EPYC)."]}}